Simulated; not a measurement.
{"formula": "TiPd4Zn2Sn", "space_group": "P4/mmm", "property": "plasma frequency and Fermi velocity", "method": {"name": "r²SCAN", "program": "The DFT code and BoltzTraP2 26.3.1", "known_error": "In our tests on 28 metals, its plasma frequencies missed the measured ones by 13% in the median and were mostly too high, most of all in the magnets Fe and FeSn, at 1.7 and 2.6 times the measured."}, "notes": ["BoltzTraP2 interpolated the bands from 396 irreducible k-points. The sums over the Fermi surface are at 300 K, without spin–orbit coupling. The plasma frequency is Drude's, unscreened. All electrons are taken to have one mean free path λ, which isn't calculated. Correlations that make electrons heavier are left out."], "structure": {"cell": {"a": 4.409, "c": 6.314}, "sites": [["Ti", "1a", 0, 0, 0], ["Pd", "4i", 0, 0.5, 0.2415], ["Zn", "1b", 0, 0, 0.5], ["Zn", "1c", 0.5, 0.5, 0], ["Sn", "1d", 0.5, 0.5, 0.5]], "relaxed_in": "r²SCAN", "starting_structure": "a calculated one from the Open Quantum Materials Database"}, "values": {"plasma_frequency_eV": 4.88, "rms_fermi_velocity_1e5_m_per_s": 4.88, "resistivity_times_mean_free_path_1e-16_ohm_m2": 10.8, "lowest_plasma_frequency_eV": 4.78, "highest_plasma_frequency_eV": 4.93, "resistivity_times_mean_free_path_along_best_axis_1e-16_ohm_m2": 10.3, "resistivity_times_mean_free_path_along_worst_axis_1e-16_ohm_m2": 11.0}, "ground_state": {"method": "r²SCAN", "program": "dft", "energy_above_hull_meV_per_atom": 101, "magnetic_order": "none"}, "notes_on_the_results": {"notes": ["The plasma frequency is 4.93 eV in the ab plane and 4.78 along c, with a root mean square of 4.88. On their own k-mesh, these sums have 0.59 states per eV and atom at the Fermi level.", "The resistivity times λ is 11.0 × 10⁻¹⁶ Ω m² in the ab plane and 10.3 along c, with a harmonic mean of 10.8."]}, "run_times": {"this_property": ["r²SCAN single point with band energies, 2 runs (8 atoms, 392 k-points): 8 s (bands at 72 k-points) and 9 s (bands at 168 k-points) on 4 vCPUs (AMD EPYC).", "r²SCAN single point with band energies, 3 runs (8 atoms, 392 k-points): from 7 s (bands at 396 k-points) to 24 s (bands at 320 k-points) on 16 vCPUs, summing to 49 s.", "BoltzTraP2, band interpolation and Boltzmann transport, 3 runs (8 atoms, 4 bands): from 5 s (168 irreducible k-points) to 7 s (396 irreducible k-points) on 4 vCPUs (AMD EPYC), summing to 18 s.", "Together these used 15 vCPU-minutes."]}}